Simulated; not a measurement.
{"formula": "ThHTeBr", "space_group": "R3m", "property": "one free layer's structure and bands, and the energy to peel it off the crystal", "method": {"name": "r²SCAN+rVV10", "program": "our DFT code", "known_error": "In our tests its exfoliation energies lay within the wide scatter of measurements for three crystals and 35% under the one measurement for a fourth, the gaps of 11 monolayers were on average a fifth narrower than tunnelling spectra give on a substrate (which itself narrows them), and the ionisation energies of three dichalcogenides were within 0.15 eV of the usual values on a substrate, so that with the narrow gaps their affinities came out 0.4 to 0.6 eV too large, while wide-gap BN's ionisation energy was 1.5 eV too small."}, "notes": ["A layer's two faces differ, and the crystal's layers all point one way, so the free layer's energy includes that of the field across it, which the crystal lacks.", "The layer is polar, so its ionisation energies and affinities are for its lower face and then its upper one, by the heights in its structure.", "The layer's values leave out spin–orbit coupling, which can narrow a gap by several tenths of an eV, and move its edges, where they have Th or Te states.", "The shortest contact between the crystal's layers is Te–Br.", "The layer was relaxed with about 14 Å of vacuum between its images, keeping its symmetry, and wasn't tested for distortions or unstable vibrations. Its cell is converged to about 0.3% by its stress, with any steps made between relaxations in fixed cells.", "The space group and the ground state are the bulk crystal's, as are the sizes of the errors in the later notes, though their warnings about the method hold for the layer too.", "The remaining notes are on the crystal's structure and ground state.", "The gap in r²SCAN+rVV10 is typically 20 to 30% too narrow, by our tests.", "With spin–orbit coupling a gap in r²SCAN+rVV10 is usually too narrow, so it needn't be nearer the real one than the gap without."], "caution": "Some of these results are doubtful; see the notes after them.", "values": {"exfoliation_energy_meV_per_Å2": 17.3, "exfoliation_energy_meV_per_atom": 63, "layer_band_gap_eV": 2.25, "layer_gap_is_direct": false, "layer_least_direct_gap_eV": 2.41, "layer_valence_top_at": "a point 0.2 of the way from Γ to K", "layer_conduction_bottom_at": "K", "layer_ionisation_energy_eV": [5.22, 6.3], "layer_electron_affinity_eV": [2.97, 4.06], "layer_step_in_vacuum_level_eV": 1.09, "layer_magnetic_order": "none", "layer_thickness_between_outermost_nuclei_Å": 4.0, "layer_strain_when_freed_percent": 0.0, "layer_spacing_in_the_crystal_Å": 7.2, "shortest_contact_between_layers_Å": 4.0}, "structure": {"free_layer": {"layer_group_in_its_standard_setting": "p3m1", "cell": {"a": 4.112, "b": 4.112, "gamma": 120.0}, "columns": ["element", "x", "y", "height_Å"], "atoms": [["Th", 0.3333, 0.6667, 0.004], ["H", 0.6667, 0.3333, -0.108], ["Te", 0.0, 0.0, 2.002], ["Br", 0.0, 0.0, -2.002]], "relaxed_in": "r²SCAN+rVV10"}, "bulk_crystal": {"cell": {"a": 4.112, "c": 21.594}, "sites": [["Th", "3a", 0, 0, 0], ["H", "3a", 0, 0, 0.3292], ["Te", "3a", 0, 0, 0.7598], ["Br", "3a", 0, 0, 0.5755]], "relaxed_in": "r²SCAN+rVV10", "starting_structure": "a calculated one from the Alexandria database"}}, "ground_state": {"method": "r²SCAN+rVV10", "program": "our DFT code", "energy_above_hull_meV_per_atom": 0, "magnetic_order": "none"}, "repeats": [{"of": "the peeling of one layer", "report": ["VASP repeated the free layer in r²SCAN+rVV10, with its atoms where our DFT code left them, and our DFT code's figures are in brackets: its gap is 2.25 eV (2.25), its least direct gap is 0.16 eV more than that (0.17), its highest filled level lies 5.75 eV below the vacuum's (5.76), its lowest empty one 3.50 eV (3.51), the step across it is 1.09 eV (1.09) and the exfoliation energy is 16.7 meV/Å² (17.3). The band edges were looked for on a mesh, at the special points and where our DFT code has them, in the cell that it finds for the bands, with no further search.", "The two codes' agreement wouldn't mend a figure that has failed a check."]}], "notes_on_the_results": {"notes": ["Where the edges lie is less sure than the gap, since other valleys may come close.", "The layer's gap in HSE06 isn't given, since that is set up only for a layer with a gap of its own whose two faces' vacuum levels differ by under 0.5 eV.", "In our DFT code's r²SCAN+rVV10, with no dipole correction, the layer's gap is 2.06 eV with spin–orbit coupling and 2.26 eV without. Without the dipole correction, the field of the layer's images can move both these results, so neither can be set against the 2.25 eV that it has with that correction.", "The gap with spin–orbit coupling isn't given as a value, since its run lacks a dipole correction."]}, "run_times": {"this_property": ["Our DFT code, r²SCAN+rVV10 single point, 7 runs (4 atoms): from 4 s (36 k-points, cell with vacuum) to 10 s (144 k-points) on 4 vCPUs (AMD EPYC), summing to 49 s.", "Our DFT code, r²SCAN+rVV10 relaxation in a fixed cell, 3 runs (4 atoms): from 9 s (36 k-points, cell with vacuum, 6 steps) to 13 s (144 k-points, 4 steps) on 4 vCPUs (AMD EPYC), summing to 33 s.", "Our DFT code, r²SCAN+rVV10 single point with band energies, 6 runs (4 atoms, 36 k-points, cell with vacuum): from 9 s (bands at 32 k-points) to 13 s (bands at 61 k-points) on 4 vCPUs (AMD EPYC), summing to 64 s.", "Our DFT code, r²SCAN+rVV10+SOC single point with band energies (4 atoms, 36 k-points, bands at 12 k-points, cell with vacuum): 14 s on 4 vCPUs (AMD EPYC).", "Our DFT code, r²SCAN+rVV10+SOC single point with band energies (4 atoms, 36 k-points, with a search for the band edges over many further k-points, cell with vacuum): 8 s on 16 vCPUs (AMD EPYC).", "Together these used 13 vCPU-minutes."]}}